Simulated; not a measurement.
{"formula": "CsMnSbS3", "space_group": "Cmcm", "property": "magnetic ground state among collinear orders", "method": {"name": "r²SCAN+rVV10", "program": "dft", "known_error": "On insulators without a U in our tests, it told rightly whether a magnet has a net moment or is an antiferromagnet in 124 of 135, missed measured ordered moments by 0.4 μB on average, and gave an order to 9 of 22 that really have none. Its competing phases and elements may have used any of our builds. Put on one zero, their energies agreed within 0.13 meV per atom in nine of ten, but about one magnetic run in fifty ended in another state."}, "notes": ["The moments are spins alone, and a site's is that within a sphere whose radius is about 0.4 of its atom's shortest bond.", "A label such as S2 counts that element's sites, in the structure's order.", "The values with spin–orbit coupling rest on a further run, with no atom moved and the spins started along c. All the others leave it out.", "Without a U, the gap in r²SCAN+rVV10 of a compound with moments on an open d shell can be several times too narrow."], "caution": "Some of these results are doubtful; see the notes after them.", "values": {"magnetic_order": "antiferromagnetic", "kind_of_order_is_decided_in_this_method": true, "net_moment_μB_per_formula_unit": 0.0, "site_moments_μB": {"Mn": [4.06, -4.06], "S2": [0.05, -0.05]}, "with_spin_orbit": {"sizes_of_spin_moments_μB": {"Mn": 4.06}}, "without_it_on_the_same_k_points": {"sizes_of_spin_moments_μB": {"Mn": 4.06}}, "list_of_orders": [{"order": "the ground state's order (spins opposed in all of the Mn–Mn pairs at 4.05 Å, none at 5.52 Å and half at 7.88 Å)", "energy_meV_per_magnetic_atom": -66}, {"order": "spins opposed in all of the Mn–Mn pairs at 4.05 Å, half at 5.52 Å and half at 7.88 Å", "energy_meV_per_magnetic_atom": -65}, {"order": "spins opposed in all of the Mn–Mn pairs at 4.05 Å, all at 5.52 Å and half at 7.88 Å", "energy_meV_per_magnetic_atom": -64}, {"order": "spins opposed in none of the Mn–Mn pairs at 4.05 Å, all at 5.52 Å and all at 7.88 Å", "energy_meV_per_magnetic_atom": -13.6}, {"order": "parallel spins", "energy_meV_per_magnetic_atom": 0}]}, "structure": {"cell": {"a": 4.023, "b": 15.233, "c": 10.7}, "sites": [["Cs", "4c", 0, 0.2651, 0.25], ["Mn", "4c", 0, 0.5441, 0.25], ["Sb", "4a", 0, 0, 0], ["S", "4c", 0, 0.9549, 0.25], ["S", "8f", 0, 0.3808, 0.5558]], "relaxed_in": "r²SCAN+rVV10", "starting_structure": "a calculated one from the Open Quantum Materials Database"}, "ground_state": {"method": "r²SCAN+rVV10", "program": "dft", "energy_above_hull_meV_per_atom": 65}, "notes_on_the_results": {"notes": ["By their coarse meshes of k-points, the list's energies can be several meV off.", "Spins are opposed in all of the Mn–Mn pairs at 4.02 Å and in none at 5.52 Å. The spins form alternating (110) layers, 3.9 Å apart.", "This is the lowest state found from nine collinear starts. The list's distances and energies, per Mn, are from rougher runs with fewer k-points, on the structure relaxed from parallel spins. With the two compared states relaxed and with the full k-points, this state lies 68 meV per Mn below parallel spins. The list leaves out further states, from −13.6 up."]}}